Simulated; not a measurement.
{"formula": "NaAl(SO4)2", "space_group": "C2/m", "property": "spin–orbit splittings at the band edges", "method": {"name": "r²SCAN with spin–orbit coupling", "program": "dft", "known_error": "In our tests on 11 semiconductors with no atom heavier than tellurium, r²SCAN's split-off energies were typically 5% under the measured ones (in Carrier and Wei, arXiv:cond-mat/0403409), while its gaps are usually too narrow, and its spin splittings have had only one test against measurement (Sakano et al., arXiv:1205.3005)."}, "notes": ["The bands, and so the gap, were made self-consistent with spin–orbit coupling, with no atom moved.", "The crystal has an inversion, which with time reversal keeps every level twofold, so no band's spins are split.", "Coordinates of k are in the reciprocal axes of the conventional cell.", "The remaining notes are on the crystal's structure and ground state.", "The gap in r²SCAN is typically 20 to 30% too narrow, by our tests."], "caution": "The crystal's structure or ground state is in some doubt; see the notes after the results.", "values": {"r²SCAN_gap_without_the_coupling_eV": 6.6, "r²SCAN_gap_with_the_coupling_eV": 6.6, "valence_top_at": "zone-boundary point k = (1, 0, 0)", "conduction_bottom_at": "Γ", "valence_spin_splitting_meV": 0, "valence_spin_splitting_coefficient_α_eV_Å": 0, "conduction_spin_splitting_meV": 0, "conduction_spin_splitting_coefficient_α_eV_Å": 0}, "structure": {"cell": {"a": 7.862, "b": 5.042, "c": 7.038, "beta": 92.43}, "sites": [["Na", "2a", 0, 0, 0], ["Al", "2c", 0, 0, 0.5], ["S", "4i", 0.3611, 0, 0.716], ["O", "4i", 0.2308, 0, 0.559], ["O", "4i", 0.2936, 0, 0.9027], ["O", "8j", 0.0295, 0.2605, 0.3074]], "relaxed_in": "r²SCAN", "starting_structure": "a calculated one from the Materials Project"}, "ground_state": {"method": "r²SCAN", "program": "dft", "energy_above_hull_meV_per_atom": 0, "magnetic_order": "none"}, "notes_on_the_results": {"notes": ["Without the coupling, neither edge is a threefold level that lies clear of the other bands, so no split-off energy is given.", "The remaining notes are on the crystal's structure and ground state.", "Learned potentials relaxed some other structures of this formula and put them higher, and DFT didn't calculate them, so one may still be lower."]}, "run_times": {"this_property": ["r²SCAN+SOC single point with band energies (12 atoms, 75 k-points, with a search for the band edges): 39 s on 16 vCPUs (AMD EPYC)."]}}